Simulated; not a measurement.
{"formula": "Sr2FeTaO6", "space_group": "P2_1/c", "property": "refractive index and optical absorption", "method": {"name": "r²SCAN+U by independent particles, moved to HSE06's gap, without excitons, local fields, phonons or spin–orbit coupling", "program": "dft", "known_error": "We have no test on magnets, and in our tests on 54 other crystals with direct gaps over 1.2 eV, it missed the refractive index measured below the gap by 3% on average."}, "notes": ["In a magnet one shift for all transitions is crude, and those within an ion's own shell, which colour many such crystals, are missing.", "The onsets share the error of HSE06's gap. In our tests on 44 magnetic insulators of 3d metals, HSE06 missed the measured gap, mostly an edge of absorption, by 0.7 eV on average, and was usually too wide.", "The remaining notes are on the crystal's structure and ground state.", "In our tests on oxides, the gap in r²SCAN with a U missed measured ones by 0.5 eV on average, and was about as often too wide as too narrow.", "r²SCAN+U can choose the wrong magnetic order, or give one to a crystal that really has none."], "structure": {"cell": {"a": 5.634, "b": 5.613, "c": 9.724, "beta": 125.41}, "sites": [["Sr", "4e", 0.2472, 0.009, 0.7497], ["Fe", "2a", 0, 0, 0], ["Ta", "2d", 0.5, 0, 0.5], ["O", "4e", 0.2137, 0.234, 0.4746], ["O", "4e", 0.241, 0.7383, 0.4745], ["O", "4e", 0.3015, 0.0035, 0.2525]], "relaxed_in": "r²SCAN+U (U = 2.5 eV on Fe)", "starting_structure": "a calculated one from the Materials Project"}, "values": {"refractive_index_at_long_wavelengths": 2.1, "electronic_permittivity": 4.4, "refractive_index_at_589_nm": 2.16, "birefringence_at_long_wavelengths": 0.009, "birefringence_at_589_nm": 0.009, "abbe_number": 22, "onset_of_direct_absorption_at_1_per_μm_eV": 3.74, "onset_above_band_gap_eV": 0.1, "onset_of_direct_absorption_at_10_per_μm_eV": 4.26, "direct_absorption_at_589_nm_per_μm": 0, "efficiency_of_an_ideal_solar_cell_0.5_μm_thick_by_direct_absorption_percent": 0.5}, "ground_state": {"method": "r²SCAN+U", "program": "dft", "energy_above_hull_meV_per_atom": 0, "magnetic_order": "antiferromagnetic"}, "notes_on_the_results": {"notes": ["Every transition is moved up by 0.97 eV, which makes the least direct gap 3.67 eV, as in HSE06. The band gap in HSE06 is 3.64 eV, and without phonons nothing is absorbed between the two.", "The transition across r²SCAN+U's least direct gap is weak: its Kane energy 2|p|²/m is 0.13 eV, as a mean over polarisations. The first transition at that point whose mean Kane energy is 1 eV or more lies 1.07 eV higher.", "Some polarisation reaches 1 per μm at 3.70 eV, and at 3.87 eV all of them do, a spread of 0.17 eV.", "Up to 11 eV, the mean ε₂, smoothed, has peaks of 6.5 at 5.1 eV, 5.8 at 7.2 eV and 4.4 at 10.0 eV."]}, "run_times": {"this_property": ["HSE06 single point with band energies (40 atoms, 18 k-points, bands at 2 k-points, spin-polarised): 5.2 min on 32 vCPUs (AMD EPYC).", "r²SCAN+U single point with independent-particle optics, 2 runs (40 atoms, 80 k-points, spin-polarised): 76 s (1 k-point for the optics, 141 empty bands) and 45 min (192 empty bands) on 16 vCPUs (AMD EPYC).", "Together these used 15 vCPU-hours."]}}